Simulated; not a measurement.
{"formula": "La3Pd6Sn5", "space_group": "Pmmn", "property": "electric field gradients and quadrupole couplings", "method": {"name": "r²SCAN", "program": "our DFT code", "known_error": "In our tests on 74 crystals, 83 quadrupole couplings of various elements lay typically 10% from the measured ones, and within 25% four times in five, though small ones can be far off."}, "notes": ["The gradients are for atoms at rest. Vzz is the tensor's principal value of largest size. A coupling is the size of eQVzz/h, for the isotope's tabulated quadrupole moment Q (Stone, IAEA, INDC(NDS)-0833, 2021). A site's number counts its element's sites in the structure's order.", "Spin–orbit coupling is left out, which can move the gradients at and beside Sn. In our tests it moved some heavy elements' by next to nothing, and Bi's in Bi₂Se₃ by over half."], "caution": "Some of these results are doubtful; see the notes after them.", "structure": {"origin_choice": 2, "cell": {"a": 4.529, "b": 13.92, "c": 9.873}, "sites": [["La", "2a", 0.25, 0.25, 0.2288], ["La", "4e", 0.25, 0.5696, 0.2522], ["Pd", "2b", 0.25, 0.75, 0.0279], ["Pd", "2b", 0.25, 0.75, 0.5099], ["Pd", "4e", 0.25, 0.1101, 0.986], ["Pd", "4e", 0.25, 0.5609, 0.6089], ["Sn", "2a", 0.25, 0.25, 0.7965], ["Sn", "4e", 0.25, 0.1301, 0.5178], ["Sn", "4e", 0.25, 0.5774, 0.8845]], "relaxed_in": "r²SCAN", "starting_structure": "a calculated one from the Alexandria database"}, "values": {"sites": {"La1": {"Vzz_1e21_V_per_m2": -9.29, "asymmetry": 0.44, "Vzz_axis": "along c", "isotope": "139La", "quadrupole_coupling_size_MHz": 46.3, "highest_NQR_line_MHz": 9.72}, "La2": {"Vzz_1e21_V_per_m2": 5.59, "asymmetry": 0.42, "Vzz_axis": "towards a neighbouring Pd", "isotope": "139La", "quadrupole_coupling_size_MHz": 27.8, "highest_NQR_line_MHz": 5.85}, "Pd1": {"Vzz_1e21_V_per_m2": -3.42, "asymmetry": 0.59, "isotope": "105Pd", "quadrupole_coupling_size_MHz": 54.6, "highest_NQR_line_MHz": 15.5}, "Pd2": {"Vzz_1e21_V_per_m2": -6.87, "asymmetry": 0.83, "isotope": "105Pd", "quadrupole_coupling_size_MHz": 110, "highest_NQR_line_MHz": 29.8}, "Pd3": {"Vzz_1e21_V_per_m2": 4.68, "asymmetry": 0.95, "isotope": "105Pd", "quadrupole_coupling_size_MHz": 74.7, "highest_NQR_line_MHz": 19.9}, "Pd4": {"Vzz_1e21_V_per_m2": -4.97, "asymmetry": 0.8, "isotope": "105Pd", "quadrupole_coupling_size_MHz": 79.3, "highest_NQR_line_MHz": 21.7}, "Sn1": {"Vzz_1e21_V_per_m2": 12.3, "asymmetry": 0.41}, "Sn2": {"Vzz_1e21_V_per_m2": 12.7, "asymmetry": 0.21}, "Sn3": {"Vzz_1e21_V_per_m2": 14.0, "asymmetry": 0.42}}}, "ground_state": {"method": "r²SCAN", "program": "our DFT code", "energy_above_hull_meV_per_atom": 19, "magnetic_order": "none"}, "notes_on_the_results": {"notes": ["The gradient at Pd1, Pd2, Pd3 and Pd4 is what is left of large parts that cancel. In our repeats of gradients over 0.3 × 10²¹ V/m² that passed our other checks, our DFT code's and VASP's sizes differed by over a quarter at 3 of 36 sites of Pd and 12 of 55 of Pt.", "At Pd1, Pd2, Pd3, Pd4, Sn1, Sn2 and Sn3, a coarser mesh of k-points may change the gradient by up to a quarter, or by 0.04 × 10²¹ V/m² where it is small.", "Where the asymmetry is near 1, Vzz's sign and axis say little."]}, "run_times": {"this_property": ["Our DFT code, r²SCAN single point with electric field gradients, 2 runs (28 atoms): 26 s (162 k-points) and 53 s (84 k-points) on 16 vCPUs."]}}